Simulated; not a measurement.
{"formula": "ScMn5Ga7", "space_group": "Imm2", "property": "orbital make-up of the electronic states", "method": {"name": "r²SCAN, with Löwdin's projections of the states", "program": "our DFT code", "known_error": "In our tests on 61 crystals, our DFT code and VASP agreed within 0.05 eV on a centre and 1 point on a share nine times in ten, but another choice of orbitals often changes a share by 10 to 60% of itself, and typically moves a centre by 0.1 eV, or by 0.3 for an early metal's d and 0.7 for a metal's p."}, "notes": ["Our DFT code projects the states on free atoms' orbitals, made orthogonal by Löwdin's method, and our own script averages over energy, so counts and shares are approximate.", "A shell's centre is the mean energy of the middle 80% of its filled states, over all its element's atoms, and its marks are the means around their 10% and 90% points. Its count includes its share of the bonds, so a formally empty shell has one too.", "Energies are from the Fermi level, and states are counted down to −12 eV, or −17 for Sc 3d, Ga 4s and Ga 4p. A shell may have gaps between its marks, so its centre is a mean and needn't be a level. Weight in a distant band can pull a mark far out, and the centre too.", "Densities of states are of both spins, and are converged to about 5%, except beside narrow peaks and in dips. Those at the Fermi level are averaged over about 0.1 eV, so beside a steep edge they take in its tail.", "The rest of the states lies in shells that aren't named, such as most elements' outer s, or in no orbital, as between the atoms. Most metals' empty p shells aren't projected on, so their neighbours' counts and shares take in part of that weight.", "The d shell of Sc is wide enough to take in part of the neighbours' states, so its weight in the filled states and at the Fermi level can be too high.", "The remaining notes are on the crystal's structure and ground state.", "A non-collinear magnetic order, of which none was calculated, may be lower.", "r²SCAN can give a metal moments that are too large, or that the real one lacks, and can choose the wrong order.", "r²SCAN's large moments on Mn made several metals' volumes over 5% too large in our tests."], "caution": "The crystal's structure or ground state is in some doubt; see the notes after the results.", "values": {"filled_shells": {"Sc 3d": {"electrons_per_atom": 1.9, "centre_eV": -2.1, "lower_mark_eV": -6.1, "upper_mark_eV": -0.4}, "Mn 3d": {"electrons_per_atom": 5.7, "centre_eV": -2.89, "lower_mark_eV": -4.6, "upper_mark_eV": -0.9}, "Ga 4s": {"electrons_per_atom": 1.2, "centre_eV": -6.77, "lower_mark_eV": -10.1, "upper_mark_eV": -2.2}, "Ga 4p": {"electrons_per_atom": 2.3, "centre_eV": -3.78, "lower_mark_eV": -8.4, "upper_mark_eV": -0.9}}, "states_at_the_fermi_level_per_eV_per_atom": 0.52, "mean_states_per_eV_per_atom_in_ranges_from_the_fermi_level": {"−1.5 to 0 eV": 0.5, "−0.3 to 0 eV": 0.46, "0 to 0.3 eV": 0.6, "0 to 1.5 eV": 0.76}, "shares_at_the_fermi_level_percent": {"Mn 3d": 57, "Ga 4p": 23, "Sc 3d": 10, "Ga 4s": 5, "the rest": 6}, "states_at_the_fermi_level_per_eV_per_atom_of_its_element": {"Sc 3d": 0.65, "Mn 3d": 0.77, "Ga 4s": 0.047, "Ga 4p": 0.22}}, "structure": {"cell": {"a": 5.235, "b": 8.804, "c": 8.654}, "sites": [["Sc", "2a", 0, 0, 0], ["Mn", "2b", 0, 0.5, 0.2503], ["Mn", "8e", 0.2471, 0.2512, 0.7433], ["Ga", "2a", 0, 0, 0.3348], ["Ga", "2a", 0, 0, 0.6539], ["Ga", "2b", 0, 0.5, 0.7314], ["Ga", "4d", 0, 0.3049, 0.4878], ["Ga", "4d", 0, 0.3307, -0.0013]], "relaxed_in": "r²SCAN", "starting_structure": "a calculated one from the Alexandria database"}, "ground_state": {"method": "r²SCAN", "program": "our DFT code", "energy_above_hull_meV_per_atom": 78, "magnetic_order": "antiferromagnetic", "kind_of_order_is_decided_in_this_method": false}, "notes_on_the_results": {"notes": ["Within 1.5 eV of the Fermi level the density of states, per eV and atom and averaged over about 0.1 eV, is highest (0.95) at +1.20 eV. Within 1.5 eV of the Fermi level it is lowest (0.41) at −0.30 eV.", "The remaining notes are on the crystal's structure and ground state.", "The magnetic order is undecided, since the lowest states are too close to rank with confidence.", "In its magnetic order, a distortion strains the crystal by up to 0.5% and shifts atoms by up to 0.07 Å, which is averaged out in the structure that is given."]}, "run_times": {"this_property": ["Our DFT code, r²SCAN single point with density of states (26 atoms, 6×6×6 k-mesh, 11×11×11 k-mesh for the density of states, spin-polarised): 35 min on 16 vCPUs (Intel Xeon)."]}}